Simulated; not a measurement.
{"material": "amorphous SiO₂/largely crystalline HfO₂ with an oxide layer of 75% U and 25% B", "family": "dipole layers between amorphous silica and largely crystalline hafnia", "design": {"dopant": "U", "codopant": "B", "share": 25}, "added_cations_1e14_per_cm2": {"B": 1.81, "U": 5.44}, "method": "Learned potentials made this structure. NEP89 quenched the two films, and PET-MAD relaxed them, and then, with every mass set to 25 u, melted the middle of the stack at 5000 K, held it at 3200 K for 4.5 ps, cooled it to 1400 K in 9 ps and then to 100 K, and relaxed it. r²SCAN at 500 eV (PAW, Γ point, dipole correction) then relaxed it for up to 12 steps, towards 0.12 eV/Å. Atoms tagged 0 stayed where the potentials put them, and those tagged 2 moved as one body. The undoped stacks' and crystalline oxides' values were calculated beforehand in the DFT code, with the same PAW files. A threshold shift is the vacuum step of a blank, which is the same stack with a layer of HfO₂, less this stack's.", "check_against_measurements": "This method missed its check: for six elements, differences between mean shifts were 0.32 V off, where 0.25 was allowed and predicting no change gives 0.44. That supports a large change's direction, and not its size. The other quantities are unchecked. No measured shift was compared for B. No measured shift was compared for U.", "limits": "There is no silicon channel, gate metal or fixed charge, and the layer was put at the interface by hand. The potentials have no explicit long-range electrostatics. PET-MAD's energies favour large dipoles more than r²SCAN's do, so it probably exaggerates differences between layers. The slab's free faces can set its gap. The melt's height is fixed by an assumed volume for each oxide, which the added thickness mostly repeats.", "note": "This is one small glass. Its step scatters from glass to glass by 0.6 to 1.2 V, depending on the layer, so only the mean of many is a prediction. A state's shares are as the DFT code divides it among the atoms, and another division would give other shares.", "zero_of_the_shifts": "The blank only adds HfO₂ to HfO₂, which should shift nothing, yet its vacuum step lies 0.26 ± 0.05 V from that of the stack with no layer, for an unknown cause. So the zero of these shifts is unsure by about that much, and those from the blank were mostly more negative than the measured ones.", "threshold_shift_of_all_cells_V": {"mean": -0.336, "standard_error": 0.064, "cells": 117, "mean_from_the_stack_with_no_layer": -0.076}, "r2SCAN": {"vacuum_step_hafnia_less_silica_eV": -1.184, "slab_gap_eV": 1.343, "highest_filled_state_shares": {"O": 0.94, "Si": 0.0, "Hf": 0.06, "U": 0.0, "B": 0.0}, "lowest_empty_state_shares": {"O": 0.09, "Si": 0.0, "Hf": 0.0, "U": 0.9, "B": 0.0}, "threshold_shift_V": -0.092, "largest_force_left_eV_per_angstrom": 0.2, "dopants": {"B": {"effective_coordination_number": 3.0, "oxygen_bond_angstrom": 1.371, "share_of_its_oxygens_on_Si": 0.67, "share_of_its_oxygens_on_Hf": 0.17}, "U": {"effective_coordination_number": 4.92, "oxygen_bond_angstrom": 2.044, "share_of_its_oxygens_on_Si": 0.21, "share_of_its_oxygens_on_Hf": 0.59}}, "Si_O_Si_bridges": 42, "oxygens_on_one_Si": 12, "O_O_bonds": 0}, "structure_from_the_learned_potentials": {"cell_angstrom": [10.5, 10.5, 30.0], "elements": "O O O O O O Si O Si Si Si O O O O O Si Si Si O O O O O O Si Si Si O O O Si O O O O Si O O O O Si O O O O Si Si O O Si Si O O Si O O O O O Si Si Si Si O O O Si O O O Si O O Hf O O Hf Hf Hf O O O Hf O O O O Hf O O O Hf O O Hf O O O O Hf O Hf O O Hf O O O O O O Hf Hf Hf O Hf Hf O O O Hf Hf O Hf O O O Hf O Hf O O O O O O O O Hf Hf O O Hf O U O O O B U O O O O O O U O O O O O U B O O U O O U O O", "tags": "01000110010010111010110110011101111010000110111101110000110000011010101022221112112112212212212122211122122221112211111112221112121121212122221111111111111111111111111111111", "positions_angstrom": [[2.609, 7.785, 8.251], [9.96, 6.079, 11.482], [5.663, 5.964, 8.468], [4.306, 8.141, 6.302], [8.296, 1.01, 6.139], [1.901, 6.421, 12.465], [7.713, 0.61, 11.288], [8.242, 5.737, 7.463], [5.286, 4.387, 8.401], [0.897, 5.335, 11.778], [10.488, 8.053, 6.416], [6.395, 3.799, 7.392], [3.612, 3.918, 14.653], [2.153, 3.563, 5.682], [5.383, 3.754, 9.88], [1.058, 9.951, 9.503], [3.986, 2.599, 13.729], [8.825, 5.439, 5.976], [1.283, 8.383, 9.023], [3.838, 4.085, 7.739], [4.718, 1.224, 10.077], [3.539, 9.289, 14.152], [0.274, 1.742, 5.972], [9.246, 0.553, 10.712], [5.835, 7.767, 15.995], [6.728, 1.001, 6.469], [0.624, 3.317, 6.217], [8.468, 10.313, 14.283], [7.944, 6.675, 9.704], [6.877, 2.034, 11.302], [6.477, 1.127, 8.097], [5.704, 0.255, 9.239], [0.822, 4.216, 12.923], [6.807, 10.162, 10.293], [4.335, 2.842, 12.138], [6.797, 8.0, 7.487], [0.328, 3.702, 9.399], [1.538, 8.068, 5.898], [9.853, 0.628, 8.167], [2.889, 5.972, 6.227], [6.051, 10.086, 6.045], [2.15, 7.905, 11.872], [0.584, 2.154, 9.866], [4.785, 4.361, 5.323], [8.164, 0.904, 15.417], [1.305, 4.636, 10.328], [7.497, 5.023, 13.313], [10.458, 0.676, 9.633], [9.567, 6.902, 5.678], [9.308, 4.269, 9.741], [6.587, 7.804, 14.564], [8.695, 5.539, 10.616], [9.976, 4.324, 5.647], [4.895, 9.647, 8.367], [7.15, 6.618, 8.28], [6.222, 2.207, 5.485], [1.623, 3.298, 16.385], [1.481, 7.672, 10.43], [7.487, 4.775, 5.213], [0.604, 3.731, 7.771], [3.409, 4.463, 6.205], [5.507, 8.925, 7.048], [6.265, 3.812, 5.772], [5.331, 2.501, 10.914], [0.402, 7.284, 20.907], [0.049, 7.833, 8.068], [10.056, 9.955, 14.211], [2.859, 7.511, 6.667], [0.281, 1.861, 14.09], [9.984, 9.557, 6.067], [7.554, 5.157, 11.701], [9.77, 0.587, 6.56], [8.905, 3.41, 22.773], [1.912, 8.661, 22.779], [7.155, 10.075, 23.258], [3.655, 1.015, 24.787], [8.016, 7.069, 17.297], [8.984, 3.757, 20.31], [1.162, 5.733, 19.628], [5.407, 2.162, 24.361], [1.045, 9.792, 18.847], [7.051, 4.465, 21.131], [3.661, 8.706, 24.738], [1.702, 8.837, 20.672], [5.152, 0.675, 19.951], [1.908, 5.939, 22.97], [7.158, 6.266, 24.782], [0.151, 4.644, 21.143], [7.157, 4.825, 23.256], [1.908, 3.411, 22.775], [0.124, 10.059, 21.197], [5.41, 3.408, 22.774], [3.656, 10.074, 23.261], [6.783, 7.23, 20.914], [8.907, 8.659, 22.776], [9.123, 5.449, 17.664], [0.158, 6.266, 24.784], [5.406, 0.688, 22.972], [7.157, 1.016, 24.782], [10.17, 1.964, 19.793], [4.377, 0.773, 18.121], [5.237, 5.596, 18.008], [8.906, 2.163, 24.358], [3.658, 3.457, 24.732], [3.263, 6.409, 16.556], [1.909, 7.41, 24.362], [1.908, 0.689, 22.971], [0.156, 1.017, 24.785], [3.659, 6.264, 24.783], [9.828, 2.396, 16.797], [2.244, 7.557, 19.158], [3.768, 5.189, 21.154], [0.157, 10.076, 23.26], [3.658, 4.825, 23.256], [8.77, 7.421, 20.905], [6.801, 3.416, 15.833], [5.873, 2.364, 20.929], [5.386, 5.484, 20.142], [5.199, 3.45, 19.579], [0.26, 6.678, 17.994], [8.447, 0.51, 18.324], [5.408, 7.411, 24.358], [1.907, 2.162, 24.36], [0.156, 8.707, 24.736], [5.508, 8.946, 20.625], [3.582, 9.531, 21.14], [7.784, 2.017, 20.622], [8.907, 0.686, 22.97], [7.667, 2.074, 17.019], [5.406, 8.66, 22.773], [4.675, 7.534, 17.606], [6.244, 8.953, 18.492], [5.408, 5.937, 22.968], [2.609, 4.68, 18.559], [7.155, 8.708, 24.732], [3.656, 9.417, 17.63], [7.157, 3.459, 24.734], [4.67, 7.417, 19.649], [0.154, 3.458, 24.731], [0.157, 4.826, 23.257], [8.908, 7.411, 24.361], [8.908, 5.938, 22.97], [8.843, 5.826, 19.7], [8.936, 0.322, 20.284], [8.851, 8.811, 19.506], [0.868, 2.225, 18.017], [7.73, 8.947, 14.856], [6.101, 0.883, 17.252], [5.59, 8.292, 13.402], [6.166, 3.189, 14.661], [0.009, 3.555, 14.76], [9.719, 9.133, 16.825], [5.379, 2.082, 14.436], [6.198, 4.132, 13.658], [7.348, 6.455, 14.084], [3.734, 8.234, 12.001], [4.112, 2.63, 17.12], [1.359, 8.631, 17.366], [0.071, 4.21, 18.666], [7.832, 0.109, 12.821], [2.853, 1.431, 13.804], [10.051, 5.097, 15.819], [8.094, 3.714, 18.308], [1.617, 10.279, 14.293], [4.279, 8.628, 13.211], [1.558, 0.266, 16.252], [2.47, 1.638, 18.856], [7.942, 9.077, 17.468], [7.229, 9.992, 21.194], [1.472, 8.198, 15.578], [3.609, 4.45, 16.807], [8.751, 4.122, 13.776], [1.42, 9.195, 12.56]]}, "structure_after_r2SCAN": {"cell_angstrom": [10.5, 10.5, 30.0], "elements": "O O O O O O Si O Si Si Si O O O O O Si Si Si O O O O O O Si Si Si O O O Si O O O O Si O O O O Si O O O O Si Si O O Si Si O O Si O O O O O Si Si Si Si O O O Si O O O Si O O Hf O O Hf Hf Hf O O O Hf O O O O Hf O O O Hf O O Hf O O O O Hf O Hf O O Hf O O O O O O Hf Hf Hf O Hf Hf O O O Hf Hf O Hf O O O Hf O Hf O O O O O O O O Hf Hf O O Hf O U O O O B U O O O O O O U O O O O O U B O O U O O U O O", "tags": "01000110010010111010110110011101111010000110111101110000110000011010101022221112112112212212212122211122122221112211111112221112121121212122221111111111111111111111111111111", "positions_angstrom": [[2.609, 7.785, 8.251], [9.815, 5.832, 11.579], [5.663, 5.964, 8.468], [4.306, 8.141, 6.302], [8.296, 1.01, 6.139], [1.755, 6.313, 12.482], [7.765, 0.451, 11.216], [8.242, 5.737, 7.463], [5.286, 4.387, 8.401], [0.792, 5.162, 11.851], [10.488, 8.053, 6.416], [6.395, 3.799, 7.392], [3.658, 3.546, 14.615], [2.153, 3.563, 5.682], [5.394, 3.672, 9.857], [1.1, 9.91, 9.494], [4.126, 2.248, 13.691], [8.825, 5.439, 5.976], [1.276, 8.346, 9.013], [3.838, 4.085, 7.739], [4.748, 1.136, 10.082], [3.616, 8.876, 13.988], [0.274, 1.742, 5.972], [9.302, 0.492, 10.692], [5.892, 7.137, 15.687], [6.728, 1.001, 6.469], [0.624, 3.317, 6.217], [8.521, 9.88, 14.104], [7.951, 6.623, 9.71], [6.928, 1.881, 11.293], [6.477, 1.127, 8.097], [5.739, 0.214, 9.213], [0.833, 4.045, 13.016], [6.866, 10.054, 10.187], [4.439, 2.666, 12.15], [6.797, 8.0, 7.487], [0.326, 3.641, 9.382], [1.538, 8.068, 5.898], [9.853, 0.628, 8.167], [2.889, 5.972, 6.227], [6.051, 10.086, 6.045], [2.118, 7.706, 11.77], [0.629, 2.105, 9.847], [4.785, 4.361, 5.323], [8.186, 0.532, 15.155], [1.245, 4.55, 10.388], [7.527, 4.684, 13.082], [10.503, 0.633, 9.611], [9.567, 6.902, 5.678], [9.288, 4.177, 9.651], [6.651, 7.378, 14.283], [8.629, 5.389, 10.548], [9.976, 4.324, 5.647], [4.895, 9.647, 8.367], [7.15, 6.618, 8.28], [6.222, 2.207, 5.485], [1.446, 2.913, 16.108], [1.356, 7.532, 10.378], [7.487, 4.775, 5.213], [0.604, 3.731, 7.771], [3.409, 4.463, 6.205], [5.507, 8.925, 7.048], [6.265, 3.812, 5.772], [5.399, 2.404, 10.877], [0.295, 6.48, 20.743], [0.049, 7.833, 8.068], [10.104, 9.543, 14.144], [2.859, 7.511, 6.667], [0.363, 1.428, 13.7], [9.984, 9.557, 6.067], [7.404, 4.872, 11.483], [9.77, 0.587, 6.56], [8.857, 2.526, 22.559], [1.864, 7.777, 22.566], [7.108, 9.191, 23.044], [3.608, 0.131, 24.573], [7.783, 6.19, 17.288], [8.921, 2.863, 20.168], [0.916, 4.923, 19.501], [5.359, 1.278, 24.147], [1.064, 8.908, 18.587], [6.979, 3.595, 20.897], [3.613, 7.822, 24.524], [1.623, 8.04, 20.458], [5.071, -0.136, 19.718], [1.861, 5.055, 22.756], [7.11, 5.382, 24.568], [0.116, 3.726, 20.963], [7.109, 3.941, 23.043], [1.86, 2.527, 22.562], [0.046, 9.23, 20.975], [5.362, 2.524, 22.56], [3.609, 9.19, 23.048], [6.712, 6.333, 20.639], [8.859, 7.775, 22.562], [8.938, 4.594, 17.5], [0.111, 5.382, 24.571], [5.358, -0.196, 22.759], [7.11, 0.132, 24.569], [10.074, 1.118, 19.549], [4.241, 0.061, 17.909], [5.06, 4.775, 17.614], [8.858, 1.279, 24.144], [3.611, 2.573, 24.518], [3.042, 5.984, 16.529], [1.862, 6.526, 24.148], [1.86, -0.195, 22.758], [0.109, 0.133, 24.571], [3.611, 5.38, 24.569], [9.844, 1.646, 16.661], [2.136, 6.667, 19.02], [3.796, 4.312, 20.927], [0.11, 9.192, 23.047], [3.61, 3.941, 23.042], [8.674, 6.638, 20.725], [7.18, 2.993, 15.71], [5.778, 1.556, 20.687], [5.339, 4.647, 19.879], [5.171, 2.618, 19.268], [0.183, 5.788, 17.731], [8.364, -0.318, 18.042], [5.36, 6.527, 24.144], [1.86, 1.278, 24.146], [0.109, 7.823, 24.522], [5.444, 8.103, 20.392], [3.526, 8.666, 20.898], [7.686, 1.124, 20.436], [8.859, -0.198, 22.756], [7.588, 1.356, 16.864], [5.358, 7.776, 22.56], [4.764, 6.833, 17.313], [6.216, 8.242, 18.232], [5.36, 5.053, 22.754], [2.444, 3.848, 18.419], [7.107, 7.824, 24.519], [3.619, 8.63, 17.422], [7.11, 2.575, 24.52], [4.656, 6.587, 19.331], [0.107, 2.574, 24.518], [0.109, 3.942, 23.044], [8.86, 6.527, 24.147], [8.86, 5.054, 22.756], [8.936, 4.998, 19.562], [8.884, -0.508, 20.042], [8.828, 7.988, 19.267], [0.88, 1.508, 17.81], [7.72, 8.554, 14.692], [5.941, 0.32, 17.028], [5.634, 7.862, 13.141], [6.367, 2.904, 14.628], [-0.185, 2.987, 14.53], [9.717, 8.145, 16.642], [5.535, 1.822, 14.425], [6.261, 3.928, 13.722], [7.561, 6.142, 13.794], [3.724, 7.897, 11.808], [3.746, 1.859, 16.919], [1.468, 7.539, 17.198], [-0.048, 3.364, 18.478], [7.883, -0.255, 12.665], [3.034, 1.057, 13.773], [9.734, 4.455, 15.603], [7.988, 2.902, 18.229], [1.706, 9.929, 14.239], [4.32, 8.236, 13.01], [1.676, -0.001, 16.121], [2.328, 0.853, 18.81], [7.967, 8.222, 17.273], [7.203, 9.054, 20.96], [1.496, 7.889, 15.333], [3.369, 3.788, 16.668], [8.744, 3.645, 13.323], [1.522, 9.091, 12.428]]}, "run_times": ["melt and quench of 2 cells with the learned potential PET-MAD, 64 runs (173 atoms): 2,401 to 6,276 s each on 4 vCPUs (AMD EPYC, Intel Xeon).", "r²SCAN relaxation, 126 runs (173 atoms): 574 to 7,458 s each on 16 vCPUs (AMD EPYC, Intel Xeon).", "HSE06 single point, 4 runs (173 atoms): 693 to 2,666 s each on 16 vCPUs (AMD EPYC, Intel Xeon)."]}